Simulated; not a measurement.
{"formula": "CuAuSe4", "space_group": "P2_1/m", "property": "Bader charges", "method": {"name": "r²SCAN, with Bader's analysis of the density", "program": "our DFT code", "known_error": "In our tests on over 100 crystals, our DFT code's and VASP's mean charges of an element differed by 0.01 e in the median, and by about 0.3 e at most, in perchlorates, where our DFT code's match a calculation with all the electrons."}, "notes": ["Sites are numbered by element in the order of the structure's list, and are given only where an element's atoms differ by 0.05 e or more.", "A Bader charge is not an oxidation state: in a salt it's usually smaller, and in an alloy it also counts how the atoms share the space.", "Our own script averages the atoms' charges, and gives any maximum of the density on a bond between two like atoms of a non-metal or metalloid to those atoms.", "The values leave out spin–orbit coupling.", "The remaining notes are on the crystal's structure and ground state.", "r²SCAN puts Cu's and Ag's filled d levels too high, so such a compound's gap is typically 0.6 to 1.1 eV too narrow, and can close."], "values": {"mean_charges_e": {"Cu": 0.43, "Au": 0.16, "Se": -0.15}, "charges_of_unlike_sites_e": {"Se1": -0.05, "Se2": -0.28, "Se3": -0.13}, "mean_basin_volumes_Å3": {"Cu": 14.6, "Au": 22.4, "Se": 24.7}}, "structure": {"cell": {"a": 4.488, "b": 7.453, "c": 8.124, "beta": 93.62}, "sites": [["Cu", "2e", 0.4605, 0.25, 0.3385], ["Au", "2a", 0, 0, 0], ["Se", "2e", 0.5676, 0.25, 0.632], ["Se", "2e", 0.6541, 0.25, 0.0675], ["Se", "4f", 0.1038, 0.4995, 0.3054]], "relaxed_in": "r²SCAN", "starting_structure": "a measured one from the Crystallography Open Database"}, "ground_state": {"method": "r²SCAN", "program": "our DFT code", "energy_above_hull_meV_per_atom": 0, "magnetic_order": "none"}, "run_times": {"this_property": ["Our DFT code, r²SCAN single point with Bader charges (12 atoms, 160 k-points): 42 s on 4 vCPUs (AMD EPYC)."]}}